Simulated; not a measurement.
{"film": "amorphous Ga–Zn oxide (Ga:Zn = 5:1)", "defect": "two H in an oxygen vacancy", "method": "Plane-wave PAW DFT in VASP 6.6.1, with the potentials In_d, Ga_d_GW, Zn, O and H, at 450 eV, in a periodic amorphous cell of about 72 metal atoms, made self-consistent at the one k-point (¼, ¼, ¼). Each run begins with a rough one in PBEsol, which in a charged cell gives a BRMIX warning, as it starts from neutral atoms. Every run is a single point at a structure that r²SCAN relaxed in our DFT code, in a cell that a learned potential had quenched. A defect's structure is a minimum from a search about one site. It needn't be the lowest there, nor its charge the stable one. The cell has one defect for about 100 O, and a uniform background cancels any charge. Its O are matched to the perfect film's by the least movement, which also names any vacant site, and a distance from the defect is from the nearest of that site and its H. r²SCAN and LAK are meta-GGAs, and HSE06 is a screened hybrid. A shift is a core electron's binding energy, as XPS sees it, less its element's mean in the perfect cell. An initial-state shift has no hole, and is that of the depth of r²SCAN's 1s level, for the metals too. A shift with the hole comes from the cost in total energy of taking an electron from one atom's O 1s, In 3d, Ga 2p or Zn 2p shell and out of the cell, while the valence electrons relax, without spin, and the atoms and the other core electrons are held. That cost less the 1s level's depth is set against its mean over eight O, or two atoms of that metal, drawn at random from the perfect cell, and the difference is added to the initial-state shift. A defect's cell is aligned with the perfect one on the levels of the half of the atoms that lie furthest from the defect. The atoms described are any hydroxyl's O, the nearest metal to any H on metal and, where electrons are trapped, the nearby metal or pair of metals whose spheres gain most s electrons in r²SCAN. Beside an H, those must also match the metals that hold the electrons in our DFT code. If that leaves no O or no metal, the most changed one is added, which is that within 4 Å whose 1s level the defect moves most, up or down. In, Ga and Zn count as bonded to O within 2.65, 2.35 and 2.5 Å, and to H within 2.45, 2.2 and 2.25, and H to O within 1.3.", "film's_making": "The film is modelled by 8 cubic, periodic and stoichiometric cells of 174 atoms, with no surface and no hydrogen of their own. A learned potential cooled each from a melt, at 10 K/ps from 1,900 to 700 K, at no pressure. r²SCAN relaxed the cells to zero pressure, though a cube keeps a shear stress of about 1 GPa, and aged them: it put a vacancy (neutral, and +2) or a proton at each O, or a hydride beside each metal atom, relaxed, undid that and relaxed again, and kept any form that was over 0.04 eV lower with no O–O or metal–metal bond. A wider search can still find lower ones. A sputtered or ALD film isn't made so, and its structure may differ.", "known_errors": "An initial-state shift can have the wrong sign beside a defect: in our first 450 or so defects, r²SCAN's hole added 0.4 to 1.0 eV at a hydroxyl, and took 0.3 to 1.0 eV from a metal with trapped electrons, 0.2 ± 0.1 from a hydride's metal and 0.1 ± 0.2 from an O beside a vacancy. Beside a charged defect that was alone, with no free carriers, the shifts would be roughly 0.2 eV higher for each positive charge and lower for each negative one, which can be 100% of them, and that isn't added. The few drawn atoms leave the zero of the shifts with a hole unsure by about 0.04 eV, or 8% of a shift of 0.5 eV. In five defects' cells, a cutoff of 600 eV or four k-points moved r²SCAN's shifts by at most 0.01 eV, or 2% of their mean size. Between gases, such shifts were within about 5% of those of PySCF with all electrons, though each metal had only two or three gases. No larger cell was tried, and no second code has repeated a film.", "lab_check": "Against hydroxyls' measured O 1s shifts in eight crystalline hydroxides and oxyhydroxides, r²SCAN's were 14% (0.16 eV) off on average, mostly too small, which passes our bar of 25%. LAK's and HSE06's were 12% off. In amorphous InGaZnO₄, ZnGa₂O₄ and ZnAl₂O₄, seven separations of O 1s from a metal's line, less the same in that metal's own oxide, were 92% (0.23 eV) off in r²SCAN, which misses that bar, though the sources themselves scatter by 0.1 to 0.3 eV. The shifts of metal–metal bonds in GaSe and InSe had the right sign and were 33% too small, but are too few for a test. No shift at a vacancy or a hydride was checked.", "series": "XPS shifts: pairs of H in oxygen vacancies in amorphous Ga–Zn oxide (Ga:Zn = 5:1)", "cell": {"name": "cell 4, site 169", "atoms_with_no_defect": "Ga60 Zn12 O102", "side_Å": 12.78, "film's_density_g/cm³": 5.2}, "charge": "+2", "hydrogen_is": "one H on metal and a hydroxyl", "metals_about_the_vacant_site_in_the_perfect_film": "Ga3", "atoms_within_4_Å_of_the_defect_or_described_below,_by_their_numbers_in_this_cell,_xyz_in_Å": "the vacant site: 0.11 -0.21 0.59; H 173: 0.00 0.00 0.00; H 174: -1.45 -1.48 3.86; O 98: -0.47 -1.50 3.63; Ga 53: -1.33 0.42 0.62; O 170: -2.89 -0.75 4.06; Ga 59: -0.13 0.33 3.57; Ga 2: 0.70 -2.44 4.78; O 132: -2.23 -1.15 1.26; O 120: 2.72 -0.28 0.32; O 127: 1.69 2.00 -0.32; Ga 46: 2.23 1.20 1.28; O 78: -1.26 1.21 2.35; O 99: -1.14 1.00 5.00; Ga 50: -3.99 -1.83 5.06; O 115: 1.44 0.83 2.88; O 169: -1.32 -4.34 3.86; Ga 34: -3.84 -0.90 2.34; O 129: -2.60 1.38 -0.32; Ga 11: 2.66 0.40 -1.43; O 100: -0.23 -3.17 6.16; O 103: 1.36 0.69 -2.74; Ga 29: -2.97 1.26 4.15; Ga 37: -1.70 -2.90 1.03; O 113: -3.54 -3.41 5.89; O 142: 1.85 -1.06 5.02; Ga 56: -0.93 0.48 -6.01; O 111: -3.20 -3.77 1.71; O 137: -5.03 -2.00 3.50; O 163: -0.10 -3.79 1.27; O 154: -1.76 -0.97 -5.27; O 135: 1.54 -3.72 3.79; Ga 15: 0.24 -4.65 2.84; O 172: -1.46 -3.42 -0.76; O 107: -2.88 -1.27 -2.22; Zn 63: -3.75 -0.18 -0.86; Ga 22: -1.01 -4.93 5.56; O 106: -4.18 1.01 2.67; Zn 61: -3.01 -5.05 3.19; Zn 67: 0.40 2.17 -3.29", "about_this_form": ["The perfect film here is a lower form of the cell, to which the search for this defect led, though the drawn atoms are the first form's."], "atoms": [{"line": "O 1s of atom 98", "is": "a hydroxyl's O", "neighbours_(and_how_many_O_each_metal_has)": "Ga at 1.86 Å (4 O), Ga at 1.89 Å (4 O); H at 1.001 Å", "from_the_defect_Å": 1.0, "in_the_perfect_film": "Ga at 1.84 Å (5 O), Ga at 1.87 Å (5 O), Ga at 2.00 Å (5 O)", "moved_from_there_Å": 0.68, "initial-state_shift_in_r²SCAN_eV": 1.07, "of_which_the_change_from_the_perfect_film_eV": 1.34, "shift_with_the_hole_eV": {"r²SCAN": 1.65, "LAK": 1.76, "HSE06": 1.69}}, {"line": "Ga 2p of atom 53", "is": "the nearest metal to an H on metal", "neighbours": "O at 1.85, 1.90 and 1.92 Å; H at 1.53 Å; nearest metal Zn at 2.90 Å", "from_the_defect_Å": 1.53, "in_the_perfect_film": "O at 1.81, 1.84, 1.89 and 1.89 Å; nearest metal Ga at 2.78 Å", "moved_from_there_Å": 0.36, "initial-state_shift_in_r²SCAN_eV": 0.24, "of_which_the_change_from_the_perfect_film_eV": 0.13, "shift_with_the_hole_eV": {"r²SCAN": 0.21, "LAK": 0.19, "HSE06": 0.19}}], "other_atoms_within_4_Å": {"columns": "the atom (and its neighbours), its distance from the defect in Å, its initial-state shift in r²SCAN, and the change in that from the perfect film, in eV", "rows": ["O 170 (Ga3) 1.63 0.27 0.20", "Ga 59 (4 O, was 5 O) 2.26 0.52 0.48", "Ga 2 (4 O, was 5 O) 2.53 0.22 0.22", "O 132 (Ga3, was Ga3Zn) 2.61 0.52 0.71", "O 120 (Ga3) 2.63 0.01 0.47", "O 127 (Ga3) 2.64 0.18 0.39", "Ga 46 (4 O, was 5 O) 2.64 -0.10 0.36", "O 78 (Ga3, was Ga4) 2.64 0.74 -0.04", "O 99 (Ga3) 2.75 0.58 0.25", "Ga 50 (4 O) 2.84 0.18 0.16", "O 115 (Ga2Zn) 2.85 -0.05 0.48", "O 169 (Ga2Zn, was Ga3Zn) 2.87 -0.01 0.01", "Ga 34 (5 O) 2.90 0.35 0.30", "O 129 (Ga2Zn) 2.96 0.21 -0.06", "Ga 11 (5 O) 3.04 -0.07 0.08", "O 100 (Ga3) 3.10 0.47 0.32", "O 103 (Ga2Zn) 3.13 -0.02 0.00", "Ga 29 (5 O) 3.15 0.49 0.29", "Ga 37 (4 O, was 5 O) 3.18 0.25 0.03", "O 113 (Ga2Zn) 3.50 0.09 0.06", "O 142 (Ga3, was Ga4) 3.52 0.23 -0.06", "Ga 56 (4 O) 3.55 0.27 0.17", "O 111 (Ga2Zn) 3.60 0.17 0.13", "O 137 (Ga3) 3.64 0.14 0.48", "O 163 (Ga3) 3.65 -0.09 0.00", "O 154 (Ga2Zn) 3.70 0.47 0.20", "O 135 (Ga3) 3.73 0.05 0.30", "Ga 15 (4 O, was 5 O) 3.74 -0.16 -0.15", "O 172 (Ga3) 3.79 0.38 0.46", "O 107 (GaZn2) 3.85 -0.12 0.19", "Zn 63 (4 O, was 5 O) 3.85 -0.16 0.07", "Ga 22 (5 O) 3.87 0.11 0.07", "O 106 (Ga2Zn2, was GaZn2) 3.89 0.12 0.78", "Zn 61 (4 O, was 3 O) 3.96 -0.10 -0.46", "Zn 67 (4 O) 3.96 0.40 -0.08"]}, "initial-state_shifts_in_r²SCAN_of_the_cell's_100_O_other_than_a_hydroxyl's": {"mean_change_from_the_perfect_film_of_the_21_within_4_Å_eV": 0.25, "greatest_eV": {"here": 0.74, "at_the_same_sites_in_the_perfect_film": 0.78}, "number_over_+0.8_eV": {"here": 0, "at_the_same_sites_in_the_perfect_film": 0}}, "rough_addition_to_the_shifts_beside_the_defect_if_it_were_alone,_with_no_background_or_free_carriers,_as_a_point_charge_in_the_film's_calculated_static_permittivity_eV": 0.48, "mean_seconds_for_one_hole_on_16_vCPUs,_with_the_last_two_starting_from_r²SCAN's_orbitals": {"the start in PBEsol": 240, "r²SCAN": 311, "LAK": 300, "HSE06": 2728}, "run_times": ["r²SCAN ground state, with core levels and field gradients, in VASP, 2 runs (174 to 175 atoms): 600 to 620 s each on 16 vCPUs (AMD EPYC, Intel Xeon).", "single points with a core hole in r²SCAN, then LAK, then HSE06, in VASP, 2 runs (175 atoms): 3,413 to 3,746 s each on 16 vCPUs (Intel Xeon).", "LAK ground state, with core levels and field gradients, in VASP (175 atoms): 507 s on 16 vCPUs (Intel Xeon).", "HSE06 ground state, with core levels and field gradients, in VASP (175 atoms): 3,531 s on 16 vCPUs (Intel Xeon)."]}